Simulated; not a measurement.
{"formula": "NiTe", "space_group": "P6_3/mmc", "property": "orbital make-up of the electronic states", "method": {"name": "r²SCAN, with Löwdin's projections of the states", "program": "our DFT code", "known_error": "In our tests on 61 crystals, our DFT code and VASP agreed within 0.05 eV on a centre and 1 point on a share nine times in ten, but another choice of orbitals often changes a share by 10 to 60% of itself, and typically moves a centre by 0.1 eV, or by 0.3 for an early metal's d and 0.7 for a metal's p."}, "notes": ["Our DFT code projects the states on free atoms' orbitals, made orthogonal by Löwdin's method, and our own script averages over energy, so counts and shares are approximate.", "A shell's centre is the mean energy of the middle 80% of its filled states, over all its element's atoms, and its marks are the means around their 10% and 90% points. Its count includes its share of the bonds, so a formally empty shell has one too.", "Energies are from the Fermi level, and states are counted down to −12 eV, or −17 for Te 5s and Te 5p. A shell may have gaps between its marks, so its centre is a mean and needn't be a level. Weight in a distant band can pull a mark far out, and the centre too.", "Densities of states are of both spins, and are converged to about 5%, except beside narrow peaks and in dips. Those at the Fermi level are averaged over about 0.1 eV, so beside a steep edge they take in its tail.", "The rest of the states lies in shells that aren't named, such as most elements' outer s, or in no orbital, as between the atoms. Most metals' empty p shells aren't projected on, so their neighbours' counts and shares take in part of that weight.", "These states are calculated without spin–orbit coupling, which would split Te 5p.", "The remaining notes are on the crystal's structure and ground state.", "A real form can lie above another if it is made at high pressure or temperature. DFT can also misrank two forms, as r²SCAN puts rutile above anatase, and hcp Co above bcc."], "caution": "The crystal's structure or ground state is in some doubt; see the notes after the results.", "structure": {"cell": {"a": 4.007, "c": 5.321}, "sites": [["Ni", "2a", 0, 0, 0], ["Te", "2c", "1/3", "2/3", 0.25]], "relaxed_in": "r²SCAN", "starting_structure": "a calculated one from the Materials Project"}, "values": {"filled_shells": {"Ni 3d": {"electrons_per_atom": 8.9, "centre_eV": -2.22, "lower_mark_eV": -4.0, "upper_mark_eV": -1.0}, "Te 5s": {"electrons_per_atom": 1.9, "centre_eV": -12.39, "lower_mark_eV": -13.7, "upper_mark_eV": -7.4}, "Te 5p": {"electrons_per_atom": 4.3, "centre_eV": -4.47, "lower_mark_eV": -6.8, "upper_mark_eV": -1.2}}, "states_at_the_fermi_level_per_eV_per_atom": 0.62, "mean_states_per_eV_per_atom_in_ranges_from_the_fermi_level": {"−1.5 to 0 eV": 0.83, "−0.3 to 0 eV": 0.42, "0 to 0.3 eV": 0.71, "0 to 1.5 eV": 0.6}, "shares_at_the_fermi_level_percent": {"Ni 3d": 55, "Te 5p": 35, "Te 5s": 4, "the rest": 6}, "states_at_the_fermi_level_per_eV_per_atom_of_its_element": {"Ni 3d": 0.68, "Te 5s": 0.05, "Te 5p": 0.44}}, "ground_state": {"method": "r²SCAN", "program": "our DFT code", "energy_above_hull_meV_per_atom": 46, "magnetic_order": "antiferromagnetic", "kind_of_order_is_decided_in_this_method": false}, "notes_on_the_results": {"notes": ["Within 1.5 eV of the Fermi level the density of states, per eV and atom and averaged over about 0.1 eV, is highest (1.80) at the lower end of that range. Within 1.5 eV of the Fermi level it is lowest (0.37) at −0.25 eV.", "The remaining notes are on the crystal's structure and ground state.", "Another structure of this formula, one built by analogy with a form of NiSe, in space group R3m, lies 42 meV per atom below the crystal.", "The magnetic order is undecided, since the lowest states are too close to rank with confidence. DFT often gives a metal weak moments that the real one lacks, so this one's may not be real."]}, "run_times": {"this_property": ["Our DFT code, r²SCAN single point with density of states (4 atoms, 700 k-points, 4,693-point k-mesh for the density of states, spin-polarised): 25 s on 16 vCPUs (AMD EPYC)."]}}